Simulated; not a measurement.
{"formula": "GaSnSbO6", "space_group": "P-31c", "property": "Mössbauer parameters", "of": {"nucleus": "119Sn"}, "method": {"name": "r²SCAN", "program": "dft", "known_error": "In our tests its isomer shifts missed 27 measured ones by 0.12 mm/s on average, and its splittings were typically a quarter off, and too large for tin(II)."}, "notes": ["The parameters are for atoms at rest. Velocities are for the γ ray of 23.87 keV. The splitting has the sign of eQVzz, for the excited level's tabulated quadrupole moment Q of −132 mb (Stone, IAEA, INDC(NDS)-0833, 2021).", "The isomer shift is against CaSnO₃ or SnO₂, from the density at the nucleus by a straight line that is fitted to the measured shifts of 27 sites. How well it ranks similar crystals hasn't been tested.", "Spin–orbit coupling is left out, which can move the gradients at and beside Sn and Sb. In our tests it moved some heavy elements' by next to nothing, and Bi's in Bi₂Se₃ by over half.", "The remaining notes are on the crystal's structure and ground state.", "The gap of an oxide of Zn, Cd, In or tetravalent Sn in r²SCAN is often half the real one."], "structure": {"cell": {"a": 5.071, "c": 8.902}, "sites": [["Ga", "2c", "1/3", "2/3", 0.25], ["Sn", "2b", 0, 0, 0], ["Sb", "2d", "2/3", "1/3", 0.25], ["O", "12i", 0.0008, 0.3435, 0.1304]], "relaxed_in": "r²SCAN", "starting_structure": "a calculated one from the Alexandria database"}, "values": {"sites": {"Sn": {"isomer_shift_mm_per_s": 0.0, "quadrupole_splitting_mm_per_s": 0.04, "Vzz_1e21_V_per_m2": -0.5, "asymmetry": 0, "Vzz_axis": "along c"}}}, "ground_state": {"method": "r²SCAN", "program": "dft", "energy_above_hull_meV_per_atom": 50, "magnetic_order": "none"}, "notes_on_the_results": {"notes": ["By Löwdin's projections, Sn's valence shell holds 0.81 s and 1.40 p electrons, of which the p orbital along the axis of Vzz holds 0.48 electrons, and the two across it 0.46 each on average. These counts move charge from anions to cations, so they compare only between sites with like neighbours, and to about 0.03 electron. In our tests an imbalance of under 0.2 electron followed the gradient poorly. In a few test crystals an s electron was worth about +3.6 mm/s of shift, and a p electron −0.4."]}, "run_times": {"this_property": ["r²SCAN single point with electric field gradients (18 atoms, 320 k-points): 13 s on 4 vCPUs (AMD EPYC).", "r²SCAN single point (18 atoms, 320 k-points): 22 s on 4 vCPUs (AMD EPYC).", "Together these used 2.3 vCPU-minutes."]}}